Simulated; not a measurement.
{"title": "an adsorbed RuCl₂ taking Cl from the terrace, and leaving as RuCl₃, on Ru(10-10) with 1 Cl on the cell's terrace", "sort": "a metal adatom's uptake of a ligand, and its desorption", "process": "chemical etching, by neutral molecules or atoms in a vacuum, with no ions, light or solvent", "equation": "*RuCl₂ + *Cl → RuCl₃(g)", "notation": "A star marks an atom or group that is bound to the metal, and (g) one molecule in the gas. The adatom is written with every ligand that touches it, whether or not that also touches the terrace.", "surface": "Ru(10-10), with one Ru adatom as *RuCl₂, and 1 further Cl on the terrace in each cell (1.1 per nm²). A learned potential relaxed 240 arrangements, and DFT 3 of the lowest that have just those ligands on the adatom, a further Cl near it and a whole terrace. The lowest that kept those ligands and the terrace in DFT is used, and another form may be lower.", "series": [{"series": "A metal's adatom takes a ligand from the terrace and desorbs (the element that it takes: Cl; the atoms of that element that it already has: 2; its other ligands, which are O atoms: 0; the atoms of that element on the cell's terrace: 1)", "what_changes": "the metal and its face", "here": "Ru on Ru(10-10)"}, {"series": "A metal's adatom takes a ligand from the terrace and desorbs (the metal and its face: Ru on Ru(10-10); the atoms of that element that it already has: 2; its other ligands, which are O atoms: 0; the atoms of that element on the cell's terrace: 1)", "what_changes": "the element that it takes", "here": "Cl"}, {"series": "A metal's adatom takes a ligand from the terrace and desorbs (the metal and its face: Ru on Ru(10-10); the element that it takes: Cl; its other ligands, which are O atoms: 0; the atoms of that element on the cell's terrace: 1)", "what_changes": "the atoms of that element that it already has", "here": 2}, {"series": "A metal's adatom takes a ligand from the terrace and desorbs (the metal and its face: Ru on Ru(10-10); the element that it takes: Cl; the atoms of that element that it already has: 2; the atoms of that element on the cell's terrace: 1)", "what_changes": "its other ligands, which are O atoms", "here": 0}, {"series": "A metal's adatom takes a ligand from the terrace and desorbs (the metal and its face: Ru on Ru(10-10); the element that it takes: Cl; the atoms of that element that it already has: 2; its other ligands, which are O atoms: 0)", "what_changes": "the atoms of that element on the cell's terrace", "here": 1}], "method": {"slab": "The slab was cut from the bulk crystal, with 8 atomic layers. The lowest 4 are held at the bulk's places. For this record DFT relaxed all but the 32 held atoms of the slab's 68 (Ru₆₅Cl₃), in a periodic cell of 10.79 by 10.07 Å at 122° (0.92 nm²) that is 22.5 Å high.", "dft": "Plane-wave PAW DFT, with a cutoff of 510 eV (around which the plane waves fade out), a 3×3 mesh of k-points centred on Γ, Gaussian smearing of 0.2 eV and a dipole correction. Each gas is one molecule in a box, at the same cutoff. Structures were converged on r²SCAN+rVV10's own forces, to 0.03 eV/Å unless a doubt says otherwise, by our optimiser, in which a learned potential only chooses the next point. Each energy is then a single point with a search for lower electronic states, magnetic ones included.", "search": "Paths were searched with the potential PET-MAD (PET-MAD-S 1.6, learned from r²SCAN without spin), with D3(BJ) added. From 2 choices of reacting atoms it relaxed 102 poses with the bonds half made, tried to climb from 13 of them to saddles, and drove the bonds from 10 other starts, and found 18 paths, repeats included. The choices were of these sorts: with Cl pulled along the terrace; with Cl pulled off the terrace. 3 of the lowest paths were then tried in DFT. The record gives the lowest, preferring those without side reactions. Each saddle has a negative curvature in DFT, and was followed down on both sides. A lower path, or another reaction altogether, may exist. Beside those counts, a second search from 27 new starts, with another learned potential, offered DFT one further path. Lastly, a learned potential tried 258 hops, turns and uptakes, in search of a lower route, with any minima that the terrace's symmetry or an exchange of like atoms relates taken as one. That gave none that DFT confirmed as clearly lower.", "zero_point_terms": "They are harmonic, from the vibrations of 8 atoms at and around the reacting bonds, with all the others held.", "warnings": "The optimiser's points go through the program's interface for dynamics, which can warn of a trajectory's energy whenever the search jumps to an unrelated structure. A real change of electronic state at a given structure shows against its single point, and is then listed as a doubt."}, "known_errors": ["This sort of step hasn't been checked against measurements. In a related check of 14 measured bonds of H, O, Cl and I atoms to metals, r²SCAN+rVV10 overbound by a mean 12% (28% in the four with a halogen), where RPBE erred by 5%.", "In 25 such steps whose site and path were searched again, from other seeds and harder, the barrier moved by a mean 0.09 eV (16%). It fell by 0.1 to 0.2 eV in four, and rose by 0.1 to 0.5 eV in six. ", "Energies are electronic ones, extrapolated to no smearing, with no zero-point, thermal or entropy terms and no spin–orbit coupling. They hold for this slab and coverage, and the slab's size wasn't varied for this case.", "The adatom stands for one that a step edge, an ion or earlier etching has supplied, and the cost of making it isn't included. Real metals often etch through a thicker reacted layer, or as dimers and trimers, which weren't calculated."], "doubts": ["The leaving molecule has an open shell, for which semilocal DFT without spin–orbit coupling is less sure. That bears only on the energies to the gas.", "Some of these results are doubtful; see the notes after them."], "reacting_bonds": {"mechanism_searched": "The adatom binds one more Cl, which may also stay bound to the terrace. The path ends at the adsorbed RuCl₃, if that has a minimum, and the desorption is then given only as an energy.", "bonds_to_form": ["Ru65–Cl68"], "bonds_free_to_break_or_stay": ["Ru59–Cl68"]}, "outcome": "One saddle was found on the path. The step's largest rise is from the surface before the step to the products apart. At the path's end the new ligand is on 1 terrace atom.", "values": [{"quantity": "barrier", "definition": "The energy of the saddle less that of the surface before the step.", "eV": {"r²SCAN+rVV10": 0.46, "rev-vdW-DF2": 0.47, "RPBE": 0.44}, "agreement": "The slab's 2 methods with dispersion span 0.01 eV, or 2% of r²SCAN+rVV10's value.", "zero_point_term_to_add_eV": {"r²SCAN+rVV10": -0.01}}, {"quantity": "reverse barrier", "definition": "The energy of the saddle less that of the path's end.", "eV": {"r²SCAN+rVV10": 0.11, "rev-vdW-DF2": 0.04, "RPBE": -0.02}, "agreement": "The slab's 2 methods with dispersion span 0.07 eV, or 64% of r²SCAN+rVV10's value.", "zero_point_term_to_add_eV": {"r²SCAN+rVV10": -0.01}}, {"quantity": "largest rise", "definition": "Each method's own largest rise from one state to a later one, between the reactants and the products, among the states that it calculated. In r²SCAN+rVV10 it's from the surface before the step to the products apart.", "eV": {"r²SCAN+rVV10": 7.3, "rev-vdW-DF2": 7.29, "RPBE": 5.39}, "agreement": "The slab's 2 methods with dispersion span 0.01 eV, or 0% of r²SCAN+rVV10's value.", "zero_point_term_to_add_eV": {"r²SCAN+rVV10": -0.03}}, {"quantity": "reaction energy", "definition": "The energy of the products apart less that of the surface before the step. It's negative where the step releases energy. The surface after was relaxed from this path's end, and may not be in its lowest form.", "eV": {"r²SCAN+rVV10": 7.3, "rev-vdW-DF2": 7.29, "RPBE": 5.39}, "agreement": "The slab's 2 methods with dispersion agree on the sign, and span 0.01 eV, or 0% of r²SCAN+rVV10's value. RPBE, without dispersion, has the same sign as r²SCAN+rVV10.", "zero_point_term_to_add_eV": {"r²SCAN+rVV10": -0.03}}, {"quantity": "reaction energy before anything leaves", "definition": "The energy of the path's end less that of the surface before the step. The path's end may not be the adsorbed product's lowest form.", "eV": {"r²SCAN+rVV10": 0.35}, "zero_point_term_to_add_eV": {"r²SCAN+rVV10": 0.0}}, {"quantity": "desorption energy of what leaves", "definition": "The energy of the products apart less that of the path's end. It includes the surface's relaxation afterwards, and no barrier to it was searched for. The path's end may not be the adsorbed product's lowest form.", "eV": {"r²SCAN+rVV10": 6.95, "rev-vdW-DF2": 6.86, "RPBE": 4.93}, "agreement": "The slab's 2 methods with dispersion agree on the sign, and span 0.09 eV, or 1% of r²SCAN+rVV10's value. RPBE, without dispersion, has the same sign as r²SCAN+rVV10.", "zero_point_term_to_add_eV": {"r²SCAN+rVV10": -0.03}}], "rate_constants": {"about": "log₁₀ of rates in s⁻¹ over one saddle at one site, by harmonic transition-state theory. Each takes its method's energies, and r²SCAN+rVV10's quantum vibrations of the atoms that the zero-point terms cover, with those under 50 cm⁻¹ raised to that. The spread is that of the methods with dispersion. It isn't the whole error, since tunnelling, other paths, anharmonic motion and the other atoms' entropy are left out. None is given where a barrier is too low for the theory, or from a molecule that the method binds by under 3kT. They haven't been checked against measurements, and aren't rates of growth or etching.", "tables": [{"of": "From the surface before the step over the saddle. The products lie above this saddle, so the whole step can be far slower.", "rates": [{"celsius": 25, "log10_per_second": {"r²SCAN+rVV10": 4.9, "rev-vdW-DF2": 4.8, "RPBE": 5.3}, "spread_in_decades": 0.1}, {"celsius": 250, "log10_per_second": {"r²SCAN+rVV10": 8.2, "rev-vdW-DF2": 8.2, "RPBE": 8.5}, "spread_in_decades": 0.0}, {"celsius": 600, "log10_per_second": {"r²SCAN+rVV10": 10.0, "rev-vdW-DF2": 10.0, "RPBE": 10.2}, "spread_in_decades": 0.0}]}, {"of": "Backwards from the path's end over the saddle.", "rates": [{"celsius": 25, "log10_per_second": {"r²SCAN+rVV10": 10.8, "rev-vdW-DF2": null, "RPBE": null}}, {"celsius": 250, "log10_per_second": {"r²SCAN+rVV10": 11.6, "rev-vdW-DF2": null, "RPBE": null}}, {"celsius": 600, "log10_per_second": {"r²SCAN+rVV10": 12.1, "rev-vdW-DF2": null, "RPBE": null}}]}]}, "notes": ["A separate search found no form of the adsorbed product that lies more than 0.05 eV below the path's end in r²SCAN+rVV10.", "In rev-vdW-DF2 the atoms' moments differ much from r²SCAN+rVV10's in the surface before the step, the saddle, the path's end and the surface after the step.", "RPBE's values are less sure, since the program warned of the saddle and the path's end (unconfirmed state).", "In RPBE the atoms' moments differ much from r²SCAN+rVV10's in the surface before the step, the saddle, the path's end and the surface after the step."], "states": {"about": "All of these are r²SCAN+rVV10's, unless a key names another method. An atom's number is its place in the cell, and a bonded neighbour is any atom within about 1.3 times the sum of the covalent radii, which at a saddle can be a mere contact. Energies count from the surface before the step, with any arriving gas far away. An imaginary wavenumber is from DFT's curvature along a direction that the optimiser's model gave, so its size is a lower limit. Atoms' moments are Hirshfeld's. Where a molecule has no bound empty level, its LUMO is a state of its box. A d band's centre is taken from 10 eV below the Fermi level to 5 eV above. The dipole is the whole cell's, and is positive where its positive end is on top.", "in_order": [{"state": "the surface before the step", "is": "a minimum", "energy_eV": 0.0, "lengths_Å": {"Ru65–Cl68": 4.66, "Ru59–Cl68": 2.39}, "bonded_neighbours_Å": {"Ru59": "Cl68 2.39, 8 Ru at 2.61 to 2.72", "Ru65": "Cl67 2.44, Cl66 2.44, Ru49 2.56, Ru55 2.56, Ru62 2.57, Ru63 2.58", "Cl68": "Ru59 2.39, Ru57 2.40"}, "bader_charges_e": {"Ru59": 0.14, "Ru65": 0.34, "Cl68": -0.49}, "moments_muB": {"cell": 0.05, "Ru59": 0.47, "Ru65": 1.19, "Cl68": 0.0}, "work_function_eV": 4.89, "d_band_centres_from_the_fermi_level_eV": {"Ru59": -1.8, "Ru65": -1.6}, "cell's_moment_by_method_muB": {"r²SCAN+rVV10": 0.0, "rev-vdW-DF2": 0.0, "RPBE": 0.0}, "dipole_e_Å": 0.0}, {"state": "the path's start", "is": "a minimum", "energy_eV": 0.0, "lengths_Å": {"Ru65–Cl68": 4.65, "Ru59–Cl68": 2.39}}, {"state": "the saddle", "is": "a saddle", "energy_eV": 0.46, "lengths_Å": {"Ru65–Cl68": 3.31, "Ru59–Cl68": 3.49}, "angles_deg": {"Ru59–Cl68–Ru65": 122}, "imaginary_wavenumber_per_cm": 67, "bonded_neighbours_Å": {"Ru59": "8 Ru at 2.59 to 2.69", "Ru65": "Cl67 2.45, Cl66 2.46, Ru49 2.56, Ru62 2.57, Ru55 2.57, Ru63 2.59", "Cl68": "Ru57 2.29"}, "bader_charges_e": {"Ru59": 0.01, "Ru65": 0.41, "Cl68": -0.51}, "moments_muB": {"cell": 0.72, "Ru59": 0.5, "Ru65": 1.4, "Cl68": -0.02}, "work_function_eV": 5.05, "dipole_e_Å": -0.08}, {"state": "the path's end", "is": "a minimum", "energy_eV": 0.35, "lengths_Å": {"Ru65–Cl68": 2.57, "Ru59–Cl68": 4.03}, "bonded_neighbours_Å": {"Ru59": "8 Ru at 2.60 to 2.70", "Ru65": "Cl67 2.49, Cl66 2.52, Cl68 2.57, Ru49 2.55, Ru63 2.60, Ru62 2.60, Ru55 2.63", "Cl68": "Ru57 2.38, Ru65 2.57"}, "bader_charges_e": {"Ru59": -0.01, "Ru65": 0.48, "Cl68": -0.51}, "moments_muB": {"cell": 0.93, "Ru59": 0.58, "Ru65": 1.5, "Cl68": 0.03}, "work_function_eV": 4.99, "dipole_e_Å": -0.05}, {"state": "the surface after the step", "is": "a minimum", "bonded_neighbours_Å": {"Ru59": "8 Ru at 2.60 to 2.70"}, "bader_charges_e": {"Ru59": -0.05}, "moments_muB": {"cell": 0.0, "Ru59": 0.77}, "work_function_eV": 4.86, "cell's_moment_by_method_muB": {"r²SCAN+rVV10": 0.0, "rev-vdW-DF2": 0.0, "RPBE": 0.0}, "dipole_e_Å": 0.01}, {"state": "the leaving gas", "is": "a molecule of RuCl₃", "lengths_Å": {"Ru65–Cl68": 2.21}, "bonded_neighbours_Å": {"Ru65": "Cl67 2.17, Cl68 2.21, Cl66 2.21", "Cl68": "Ru65 2.21"}, "bader_charges_e": {"Ru65": 1.16}, "moments_muB": {"molecule": 3.0, "Ru65": 2.24, "Cl67": 0.26, "Cl66": 0.25, "Cl68": 0.25}, "homo_lumo_gap_eV": {"r²SCAN+rVV10": 1.29}}]}, "structures": {"about": "Positions in Å of the reacting groups and the atoms that hold them, with the vacuum along +z. The minima and saddles are r²SCAN+rVV10's. The slab is periodic in its plane, so two bonded atoms may be printed a cell apart.", "the path's start": "Ru49 4.05 5.35 13.01; Ru55 1.35 5.29 13.01; Ru57 5.43 7.45 13.77; Ru59 8.07 7.44 13.74; Ru61 0.01 7.46 13.74; Ru62 2.70 3.19 13.73; Ru63 2.68 7.44 13.74; Ru64 5.40 3.17 13.73; Ru65 2.70 5.30 15.18; Cl66 1.40 7.27 15.84; Cl67 4.00 3.35 15.83; Cl68 6.78 7.45 15.75", "the saddle": "Ru49 4.05 5.34 13.00; Ru55 1.34 5.28 13.01; Ru57 5.41 7.49 13.78; Ru59 8.10 7.43 13.70; Ru61 0.00 7.46 13.74; Ru62 2.70 3.19 13.73; Ru63 2.67 7.44 13.72; Ru64 5.40 3.18 13.73; Ru65 2.73 5.31 15.19; Cl66 1.41 7.29 15.83; Cl67 4.01 3.32 15.82; Cl68 5.51 6.91 15.99", "the path's end": "Ru49 4.05 5.33 12.98; Ru55 1.35 5.28 13.03; Ru57 5.40 7.46 13.78; Ru59 8.10 7.44 13.70; Ru61 -0.01 7.45 13.74; Ru62 2.70 3.20 13.75; Ru63 2.67 7.46 13.70; Ru64 5.40 3.17 13.73; Ru65 2.81 5.35 15.21; Cl66 1.30 7.28 15.81; Cl67 4.00 3.24 15.81; Cl68 4.85 6.72 15.97"}, "notes_on_the_results": {"doubts": ["In r²SCAN+rVV10 this slab is slightly lower with weak magnetic moments, which are probably an artefact of the functional.", "The program warned of the electronic state or energy of the surface before the step (unconfirmed state).", "The program warned of the electronic state or energy of the path's start (unconfirmed state).", "The program warned of the electronic state or energy of the saddle (unconfirmed state)."]}, "run_times": ["search for an adatom's site with the learned potential PET-MAD and D3(BJ), 2 runs (68 atoms): 325 to 502 s each on 16 vCPUs (AMD EPYC, Intel Xeon).", "r²SCAN+rVV10 relaxation, with the learned potential PET-MAD choosing the steps, 11 runs (64 to 68 atoms): 303 to 2,945 s each on 16 vCPUs (AMD EPYC, AMD EPYC 9755, Intel Xeon, Intel Xeon 6975P-C).", "r²SCAN+rVV10 single point, with a search for lower electronic states, 14 runs (64 to 68 atoms): 1,716 to 7,444 s each on 16 vCPUs (AMD EPYC, AMD EPYC 9755, Intel Xeon, Intel Xeon 6975P-C).", "r²SCAN+rVV10 relaxations of a molecule in the DFT code, from several shapes and spins (4 atoms): 2,438 s on 8 vCPUs (AMD EPYC).", "search for the step's paths with the learned potential PET-MAD and D3(BJ) (68 atoms): 384 s on 16 vCPUs (Intel Xeon).", "starts for a second search with the learned potential PET-MAD and D3(BJ) (68 atoms): 156 s on 8 vCPUs (Intel Xeon).", "searches for saddles and their ends with a learned potential, and not DFT, 6 runs (68 atoms): 7 to 56 s each on one shared H100.", "single points on a second search's paths with the learned potential PET-MAD and D3(BJ) (68 atoms): 30 s on 4 vCPUs (Intel Xeon).", "r²SCAN+rVV10 search for saddles and their ends in the DFT code, with the learned potential PET-MAD choosing the steps (68 atoms): 4,692 s on 16 vCPUs (Intel Xeon).", "r²SCAN+rVV10 relaxation of a molecule in the DFT code, with the learned potential PET-MAD choosing the steps, 3 runs (4 atoms): 105 to 196 s each on 8 vCPUs (AMD EPYC, AMD EPYC 9755).", "r²SCAN+rVV10 single point of a molecule in the DFT code, with a search for lower electronic states, 2 runs (4 atoms): 44 to 47 s each on 8 vCPUs (AMD EPYC, AMD EPYC 9755).", "rev-vdW-DF2 single point of a molecule in the DFT code, with a search for lower electronic states (4 atoms): 26 s on 8 vCPUs (AMD EPYC 9755).", "RPBE single point of a molecule in the DFT code, with a search for lower electronic states (4 atoms): 14 s on 8 vCPUs (AMD EPYC 9755).", "rev-vdW-DF2 single point, with a search for lower electronic states, 2 runs (68 atoms): 461 to 589 s each on 16 vCPUs (AMD EPYC 9755, Intel Xeon 6975P-C).", "RPBE single point, with a search for lower electronic states, 2 runs (68 atoms): 465 to 602 s each on 16 vCPUs (AMD EPYC, Intel Xeon 6975P-C).", "rev-vdW-DF2 single points on 3 structures in the DFT code, with a search for lower electronic states (68 atoms): 1,335 s on 16 vCPUs (Intel Xeon 6975P-C).", "RPBE single points on 3 structures in the DFT code, with a search for lower electronic states (68 atoms): 2,621 s on 16 vCPUs (Intel Xeon 6975P-C).", "r²SCAN+rVV10 force constants by finite differences in the DFT code, 4 runs (64 to 68 atoms): 2,228 to 4,657 s each on 16 vCPUs (Intel Xeon 6975P-C).", "r²SCAN+rVV10 force constants by finite differences in the DFT code (4 atoms): 269 s on 8 vCPUs (Intel Xeon 6975P-C).", "relaxations with a learned potential, and not DFT (68 atoms): 1 s on one shared H100.", "r²SCAN+rVV10 rough relaxation of a proposed saddle across its mode in the DFT code, with the learned potential PET-MAD choosing the steps, 2 runs (68 atoms): 993 to 4,891 s each on 16 vCPUs (AMD EPYC 9755)."]}